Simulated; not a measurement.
{"formula": "Ru7B3", "space_group": "P6_3mc", "property": "vacancy", "of": {"defect": "B vacancy", "charge": 0}, "method": {"name": "r²SCAN supercell, relaxed in a fixed cell", "program": "dft", "known_error": "In 25 pure metals the vacancy's energy was 0.3 eV from the measured one on average and up to 1.1 eV off; no alloy or metallic compound was checked, and of magnetic compounds only two oxides, whose O vacancies were 0.3 and 0.9 eV too high."}, "notes": ["It is in a supercell of 60 atoms that repeats every 8.8 Å.", "In the compound the chemical potential of B is at most its element's, and wherever it is lower, the vacancy costs less by as much."], "values": {"formation_energy_with_its_atom_put_in_its_element_eV": 1.23, "the_same_with_no_atom_moved_eV": 1.44, "element_as": "α-rhombohedral B (space group R-3m)", "change_of_net_moment_muB": 0.0}, "structure": {"cell": {"a": 7.46, "c": 4.703}, "sites": [["Ru", "2b", "1/3", "2/3", 0], ["Ru", "6c", 0.1214, 0.8786, 0.1712], ["Ru", "6c", 0.457, 0.543, 0.4977], ["B", "6c", 0.1897, 0.8103, 0.7607]], "relaxed_in": "r²SCAN", "starting_structure": "a measured one from the Crystallography Open Database"}, "ground_state": {"method": "r²SCAN", "program": "dft", "energy_above_hull_meV_per_atom": 72, "magnetic_order": "none"}, "notes_on_the_results": {"notes": ["Relaxing moves the nearest atoms: 6 Ru by 0.03 Å inwards on average.", "A learned potential (PET-OMat) gave DFT its first guess, and found no other low minimum by pushing the atoms around this vacancy."]}, "run_times": {"this_property": ["The learned potential PET-OMat, relaxations of a supercell with a vacancy (59 atoms, 1 defect position): 22 s on 16 vCPUs (AMD EPYC).", "r²SCAN relaxation in a fixed cell, 2 runs (3×3×3 k-mesh, 5 steps): 47 s (59 atoms) and 74 s (60 atoms) on 16 vCPUs (AMD EPYC).", "r²SCAN single point, 5 runs: from 21 s (20 atoms, 768 k-points) to 3.9 min (59 atoms, 256 k-points) on 16 vCPUs (AMD EPYC), summing to 8.4 min.", "r²SCAN single point (20 atoms, 81 k-points): 17 s on 4 vCPUs (AMD EPYC).", "Together these used 2.9 vCPU-hours.", "Its runs, timed or not, include those on the perfect crystal, but not any shared ones behind its element's energy."]}}